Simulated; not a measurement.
{"formula": "Ni5RhGa2", "space_group": "Pbam", "property": "Bader charges", "method": {"name": "r²SCAN, with Bader's analysis of the density", "program": "our DFT code", "known_error": "In our tests on over 100 crystals, our DFT code's and VASP's mean charges of an element differed by 0.01 e in the median, and by about 0.3 e at most, in perchlorates, where our DFT code's match a calculation with all the electrons."}, "notes": ["A Bader charge is not an oxidation state: in a salt it's usually smaller, and in an alloy it also counts how the atoms share the space.", "Our own script averages the atoms' charges, and gives any maximum of the density on a bond between two like atoms of a non-metal or metalloid to those atoms.", "Electrons between the atoms, as in an electride, count as an atom's unless the density has a maximum there.", "The remaining notes are on the crystal's structure and ground state.", "r²SCAN can give a metal moments that are too large, or that the real one lacks, and can choose the wrong order."], "values": {"mean_charges_e": {"Ni": -0.09, "Rh": -0.56, "Ga": 0.51}, "mean_basin_volumes_Å3": {"Ni": 11.2, "Rh": 15.3, "Ga": 10.9}}, "structure": {"cell": {"a": 5.139, "b": 10.252, "c": 3.531}, "sites": [["Ni", "2a", 0, 0, 0], ["Ni", "4g", 0.0177, 0.2466, 0], ["Ni", "4h", 0.2331, 0.8707, 0.5], ["Rh", "2c", 0, 0.5, 0], ["Ga", "4h", 0.2451, 0.6271, 0.5]], "relaxed_in": "r²SCAN", "starting_structure": "a calculated one from the Alexandria database"}, "ground_state": {"method": "r²SCAN", "program": "our DFT code", "energy_above_hull_meV_per_atom": 47, "magnetic_order": "ferromagnetic"}, "run_times": {"this_property": ["Our DFT code, r²SCAN single point with Bader charges (16 atoms, 480 k-points, spin-polarised): 66 s on 16 vCPUs (AMD EPYC)."]}}